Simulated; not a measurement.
{"film": "amorphous InGaZnO₄ (cooled at 270 K/ps)", "defect": "an oxygen vacancy", "method": "Plane-wave PAW DFT in VASP 6.6.1, with the potentials In_d, Ga_d_GW, Zn, O and H, at 450 eV, in a periodic amorphous cell of about 72 metal atoms, made self-consistent at the one k-point (¼, ¼, ¼). Each run begins with a rough one in PBEsol, which in a charged cell gives a BRMIX warning, as it starts from neutral atoms. Every run is a single point at a structure that r²SCAN relaxed in our DFT code, in a cell that a learned potential had quenched. A defect's structure is a minimum from a search about one site. It needn't be the lowest there, nor its charge the stable one. The cell has one defect for about 100 O, and a uniform background cancels any charge. Its O are matched to the perfect film's by the least movement, which also names any vacant site, and a distance from the defect is from the nearest of that site and its H. The O K edge is the absorption of X-rays by one O's 1s electron, in the dipole approximation, as the mean of three polarisations. The cell is made self-consistent, without spin, with a whole 1s electron or half of one taken from that O and from the cell, in the meta-GGA r²SCAN or LAK. With that density held, the empty levels are found at four special k-points. A line's energy is its level, plus the cost in total energy of the whole hole in the same functional, plus one constant for each method, which puts crystalline ZnO's highest peak at 537.6 eV, the median of seven published spectra, which span 1.1 eV. Lines are Gaussians, 1 eV wide at half height, and there are no vibrations or excitations of a second electron. Everything is for 528 to 548 eV. The edge is where the cross-section first reaches 0.25 Mb, the mean energy is weighted by it, and a peak is a maximum that stands out by 3% of the highest. An initial-state shift is the depth of r²SCAN's 1s level with no hole, less the mean in the perfect cell. For that, the levels of the half of the atoms that lie furthest from the defect are aligned with the perfect cell's. The O is the hydroxyl's, or at a vacancy the one within 4 Å whose level the vacancy changes most, up or down. It's compared with the O at the same site of the perfect film. A film's spectrum would be the mean over all its O. In, Ga and Zn count as bonded to O within 2.65, 2.35 and 2.5 Å, and to H within 2.45, 2.2 and 2.25, and H to O within 1.3.", "film's_making": "The film is modelled by 8 cubic, periodic and stoichiometric cells of 168 atoms, with no surface and no hydrogen of their own. A learned potential cooled each from a melt, at 270 K/ps from 1,900 to 700 K, at no pressure. r²SCAN relaxed the cells to zero pressure, though a cube keeps a shear stress of about 1 GPa, and aged them: it put a vacancy (neutral, and +2) or a proton at each O, or a hydride beside each metal atom, relaxed, undid that and relaxed again, and kept any form that was over 0.04 eV lower with no O–O or metal–metal bond. A wider search can still find lower ones. A sputtered or ALD film isn't made so, and its structure may differ.", "known_errors": "At three sites in r²SCAN with a whole hole, a 3×3×3 mesh in place of the four k-points changed the cross-section by 1% on average, and moved the edge and peaks by at most 0.1 eV, though a faint peak can come or go. No larger cell was tried, and no second code has repeated a spectrum.", "lab_check": "Six measured peaks of crystalline β-Ga₂O₃, In₂O₃ and Mg(OH)₂ were compared with our nearest ones. On the scale that we had fixed beforehand, from the highest peaks of ZnO and MgO, r²SCAN's with a whole hole were 1.0 eV off on average, or 30% of the peaks' spacing, which misses our bar of 15%. That matched different peaks of MgO, so after seeing the spectra we set the scale here on ZnO alone. On it the miss is 0.5 eV (15%) with a whole hole in either functional, which is no fresh test. Half a hole does as well on the oxides, but gives no separate first peak in the hydroxide. The heights weren't checked, and we found no measured spectrum of a film like these or of a defect.", "series": "O K edges: oxygen vacancies in amorphous InGaZnO₄ (cooled at 270 K/ps)", "cell": {"name": "cell 3, site 91", "atoms_with_no_defect": "In24 Ga24 Zn24 O96", "side_Å": 13.01, "film's_density_g/cm³": 5.75}, "charge": "0", "metals_about_the_vacant_site_in_the_perfect_film": "Ga2Zn", "atoms_within_4_Å_of_the_defect_or_described_below,_by_their_numbers_in_this_cell,_xyz_in_Å": "the vacant site: 0.00 0.00 0.00; Zn 70: -0.26 -1.44 -0.69; Ga 37: -0.70 -0.37 1.57; Ga 25: 1.72 0.51 0.07; O 83: -2.28 1.06 -0.75; O 140: 0.22 -1.92 2.02; O 78: 2.19 0.93 -1.70; O 72: 2.70 -1.01 0.53; O 159: 0.97 -1.91 -2.05; O 75: -0.55 0.95 2.90; O 103: -0.08 2.98 0.89; Zn 58: -1.45 2.81 -0.51; O 110: -1.56 -2.82 -0.32; O 131: -2.46 -0.76 2.04; In 21: -1.60 1.00 -2.77; O 117: 2.82 1.53 1.12; Zn 57: 1.91 -2.73 0.93; Zn 63: 1.63 -0.39 -3.04; O 133: -0.29 2.66 -2.23; Ga 30: -0.98 2.70 2.46; Zn 66: -0.94 -3.54 1.46", "O": "atom 83", "is": "the most changed O within 4 Å", "neighbours_(and_how_many_O_each_metal_has)": "Ga at 1.86 Å (5 O), Zn at 1.94 Å (4 O), In at 2.13 Å (5 O)", "from_the_defect_Å": 2.62, "in_the_perfect_film": "Ga at 1.84 Å (5 O), Zn at 1.92 Å (4 O), In at 2.10 Å (5 O)", "moved_from_there_Å": 0.22, "initial-state_shift_in_r²SCAN_eV": 0.21, "of_which_the_change_from_the_perfect_film_eV": 0.47, "absorption_in_the_perfect_film": {"cross-section_in_Mb_at_every_0.5_eV_from_528_eV": {"r²SCAN, whole hole": "0.00 0.00 0.00 0.00 0.02 0.07 0.16 0.25 0.33 0.42 0.57 0.71 0.77 0.85 0.93 1.10 1.08 0.78 0.58 0.50 0.48 0.47 0.49 0.56 0.60 0.58 0.55 0.53 0.49 0.42 0.37 0.37 0.37 0.37 0.42 0.45 0.40 0.37 0.38 0.38 0.36", "r²SCAN, half a hole": "0.00 0.00 0.00 0.01 0.05 0.12 0.21 0.31 0.38 0.42 0.48 0.56 0.68 0.79 0.92 1.20 1.26 1.02 0.82 0.72 0.62 0.59 0.62 0.65 0.69 0.72 0.71 0.67 0.59 0.49 0.46 0.45 0.44 0.47 0.51 0.48 0.44 0.45 0.44 0.40 0.40", "LAK, whole hole": "0.00 0.00 0.00 0.00 0.02 0.09 0.18 0.26 0.34 0.44 0.61 0.71 0.74 0.84 0.99 1.13 0.97 0.69 0.55 0.49 0.47 0.46 0.48 0.53 0.56 0.56 0.54 0.52 0.47 0.41 0.36 0.36 0.36 0.36 0.42 0.44 0.39 0.37 0.37 0.37 0.35"}, "peaks_in_eV_(and_Mb)": {"r²SCAN, whole hole": "535.7 (1.14), 540.1 (0.60), 545.4 (0.45)", "r²SCAN, half a hole": "535.8 (1.28), 540.6 (0.72), 545.0 (0.51)", "LAK, whole hole": "535.5 (1.13), 540.2 (0.57), 545.3 (0.44)"}, "edge_eV": {"r²SCAN, whole hole": 531.5, "r²SCAN, half a hole": 531.17, "LAK, whole hole": 531.45}, "mean_energy_eV": {"r²SCAN, whole hole": 538.66, "r²SCAN, half a hole": 538.86, "LAK, whole hole": 538.6}}, "absorption_with_the_defect": {"cross-section_in_Mb_at_every_0.5_eV_from_528_eV": {"r²SCAN, whole hole": "0.00 0.00 0.00 0.00 0.01 0.07 0.23 0.35 0.38 0.41 0.51 0.78 0.98 1.02 1.02 1.01 0.93 0.75 0.60 0.50 0.46 0.45 0.47 0.53 0.58 0.53 0.48 0.47 0.46 0.43 0.38 0.35 0.35 0.34 0.38 0.40 0.38 0.37 0.38 0.39 0.39", "r²SCAN, half a hole": "0.00 0.00 0.00 0.00 0.03 0.15 0.35 0.43 0.38 0.35 0.45 0.67 0.88 1.02 1.08 1.19 1.17 0.97 0.77 0.68 0.62 0.58 0.62 0.68 0.68 0.63 0.61 0.61 0.57 0.49 0.45 0.43 0.40 0.43 0.46 0.44 0.41 0.41 0.43 0.43 0.44", "LAK, whole hole": "0.00 0.00 0.00 0.00 0.01 0.09 0.25 0.35 0.38 0.41 0.52 0.80 0.96 1.00 1.02 1.00 0.86 0.69 0.56 0.47 0.44 0.43 0.45 0.51 0.55 0.52 0.47 0.45 0.45 0.43 0.37 0.35 0.34 0.34 0.38 0.40 0.38 0.37 0.37 0.38 0.38"}, "peaks_in_eV_(and_Mb)": {"r²SCAN, whole hole": "534.6 (1.02), 540.0 (0.58), 545.5 (0.40)", "r²SCAN, half a hole": "531.4 (0.43), 535.7 (1.22), 539.7 (0.69), 545.1 (0.46)", "LAK, whole hole": "535.1 (1.02), 540.0 (0.55), 545.5 (0.40)"}, "edge_eV": {"r²SCAN, whole hole": 531.07, "r²SCAN, half a hole": 530.75, "LAK, whole hole": 531.0}, "mean_energy_eV": {"r²SCAN, whole hole": 538.45, "r²SCAN, half a hole": 538.59, "LAK, whole hole": 538.41}}, "change_from_the_perfect_film_eV": {"edge": {"r²SCAN, whole hole": -0.43, "r²SCAN, half a hole": -0.43, "LAK, whole hole": -0.45}, "mean energy": {"r²SCAN, whole hole": -0.21, "r²SCAN, half a hole": -0.28, "LAK, whole hole": -0.19}}, "run_times": ["r²SCAN ground state, with core levels and field gradients, in VASP, 2 runs (167 to 168 atoms): 584 to 626 s each on 16 vCPUs (AMD EPYC, Intel Xeon).", "r²SCAN single point with a core hole, and its absorption at that density, in VASP, 2 runs (167 to 168 atoms): 1,442 to 2,922 s each on 16 vCPUs (AMD EPYC, Intel Xeon).", "r²SCAN single point with half a core hole, and its absorption at that density, in VASP, 2 runs (167 to 168 atoms): 1,721 to 1,892 s each on 16 vCPUs (AMD EPYC, Intel Xeon).", "LAK single point with a core hole, and its absorption at that density, in VASP, 2 runs (167 to 168 atoms): 1,501 to 2,990 s each on 16 vCPUs (AMD EPYC, Intel Xeon).", "LAK ground state, with core levels and field gradients, in VASP, 2 runs (167 to 168 atoms): 549 to 747 s each on 16 vCPUs (Intel Xeon)."]}